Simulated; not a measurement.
{"formula": "La2Ga4O9", "space_group": "Pbam", "property": "relaxed structure and formation energy", "method": {"name": "r²SCAN", "program": "dft", "known_error": "On oxides and halides in our tests, it missed measured formation enthalpies by 0.07 eV per atom and volumes by 1% on average. Its competing phases and elements may have used one too. Put on one zero, their energies agreed within 0.13 meV per atom in nine of ten, but about one magnetic run in fifty ended in another state."}, "notes": ["The hull is built from a list of measured and predicted phases of these elements, in the same method. Most of those were relaxed by a learned potential and then loosely by DFT, which in a few left the potential's cell as it was.", "A label such as Ga1 counts that element's sites, in the structure's order.", "The formation energy is relative to double hcp La, α-Ga and O₂ molecules.", "Our list of phases has no other structure of this formula, so none was compared.", "The relaxed crystal is itself among the listed phases, one from the Materials Project.", "The gap in r²SCAN is typically 20 to 30% too narrow, by our tests."], "caution": "Some of these results are doubtful; see the notes after them.", "structure": {"cell": {"a": 7.746, "b": 8.692, "c": 5.875}, "sites": [["La", "4g", 0.152, 0.318, 0], ["Ga", "4e", 0, 0, 0.256], ["Ga", "4h", 0.1404, 0.6656, 0.5], ["O", "2d", 0, 0.5, 0.5], ["O", "4g", 0.1615, 0.0493, 0], ["O", "4h", 0.1449, 0.0744, 0.5], ["O", "8i", 0.1021, 0.7796, 0.24]], "relaxed_in": "r²SCAN", "before_relaxation": {"source": "a calculated one from the Alexandria database", "space_group": "Pbam", "cell": {"a": 7.795, "b": 8.819, "c": 5.962}, "sites": [["La", "4g", 0.156, 0.3137, 0], ["Ga", "4e", 0, 0, 0.2563], ["Ga", "4h", 0.1385, 0.6649, 0.5], ["O", "2d", 0, 0.5, 0.5], ["O", "4g", 0.1633, 0.0471, 0], ["O", "4h", 0.1448, 0.0743, 0.5], ["O", "8i", 0.1009, 0.7773, 0.2387]]}}, "values": {"formation_energy_eV_per_atom": -2.58, "energy_above_hull_meV_per_atom": 93, "cohesive_energy_eV_per_atom": 5.57, "band_gap_eV": 3.49, "gap_is_direct": false, "least_direct_gap_eV": 3.51, "density_g_per_cm3": 5.88, "volume_Å3_per_atom": 13.19, "magnetic_order": "none", "dimensions_of_bonding": 3, "is_polar": false, "nearest_neighbours_Å": {"Ga–O": 1.8, "La–O": 2.34}, "neighbours": {"La": "6 O at 2.34 to 2.57 Å, 8 Ga at 3.36 to 3.71 Å and 3 La (1 at 3.94 and 2 at 4.05 Å)", "Ga1": "6 O (2 at 1.93, 2 at 2.00 and 2 at 2.07 Å) [GaO₆ octahedron, angles 83 to 97°]", "Ga2": "4 O (1 at 1.80, 1 at 1.84 and 2 at 1.85 Å) [GaO₄ tetrahedron, angles 102 to 112°]", "O1": "2 Ga at 1.80 Å (180° apart)", "O2": "2 Ga at 2.00 Å (97° apart) and 2 La at 2.34 and 2.48 Å", "O3": "3 Ga (1 at 1.84 and 2 at 1.93 Å)", "O4": "2 Ga at 1.85 and 2.07 Å (121° apart) and 2 La at 2.39 and 2.57 Å"}, "shortest_distances_of_other_pairs_Å": {"Ga–Ga": 2.87}, "lowest_mixture_of_other_formulas": [{"formula": "La3Ga5O12", "space_group": "Ia-3d", "share_of_atoms": 0.889, "formation_energy_eV_per_atom": -2.747, "structure_is_from": "the Materials Project"}, {"formula": "Ga2O3", "space_group": "C2/m", "share_of_atoms": 0.111, "formation_energy_eV_per_atom": -2.087, "structure_is_from": "the Materials Project"}], "energy_above_that_mixture_meV_per_atom": 93}, "notes_on_the_results": {"notes": ["A learned potential took the relaxation's first steps, and DFT finished it. Its relaxation looked for no distortion of lower symmetry, except any that an order of spins or orbitals brings. A separate calculation of its harmonic phonons, in the same method, gave an imaginary mode. That may mean that the crystal would distort at 0 K. These values are for the structure as given.", "Through its 6 O, La shares edges with 2 La and 4 Ga, and corners with 2 La (La–O–La 146°) and 4 Ga. Through its 6 O, Ga1 shares edges with 4 La and 2 Ga, and corners with 4 Ga (Ga–O–Ga 121 to 132°). Through its 4 O, Ga2 shares corners with 4 La and 5 Ga (Ga–O–Ga 121 to 180°).", "No moments survive from a start with parallel spins.", "The band gap is indirect, from the zone-boundary point k = (0, 0, 0.5) to Γ. The least direct gap lies at Γ. Here k is in the reciprocal axes of the conventional cell."]}, "run_times": {"relaxation_and_ground_state": ["The learned potential PET-MAD, first guess at the structure, which DFT may not use (30 atoms): 11 s on 4 vCPUs (Intel Xeon).", "r²SCAN single point, 2 runs (30 atoms): 26 s (24 k-points, spin-polarised) and 29 s (120 k-points) on 4 vCPUs (Intel Xeon 6975P-C).", "r²SCAN relaxation (30 atoms, 24 k-points, 5 steps): 32 s on 4 vCPUs (Intel Xeon 6975P-C).", "r²SCAN single point with band energies (30 atoms, 24 k-points, bands at 55 k-points): 3 s on one H100 GPU.", "r²SCAN single point with band energies (30 atoms, 24 k-points, bands at 11 k-points): 6 s on 16 vCPUs (AMD EPYC).", "Together these used 8.1 vCPU-minutes and 3 s of an H100."]}}